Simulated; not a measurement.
{"formula": "KCdICl2", "space_group": "Cmcm", "property": "relaxed structure and formation energy", "method": {"name": "r²SCAN+rVV10", "program": "dft"}, "notes": ["A learned potential took the relaxation's first steps, and DFT finished it. No distortion of lower symmetry was looked for, except any that an order of spins or orbitals brings, so the crystal may be unstable against one.", "The values with spin–orbit coupling rest on a further run, with no atom moved. All the others leave it out.", "The hull is built from a list of measured and predicted phases of these elements, in the same method. Most of those were relaxed by a learned potential and then loosely by DFT, which in a few left the potential's cell as it was.", "The formation energy is relative to bcc K, hcp Cd, solid I₂ and Cl₂ molecules.", "Our list of phases has no other structure of this formula, so none was compared.", "The gap of a halide in r²SCAN+rVV10 is typically 25 to 35% too narrow, by our tests.", "With spin–orbit coupling a gap in r²SCAN+rVV10 is usually too narrow, so it needn't be nearer the real one than the gap without."], "values": {"formation_energy_eV_per_atom": -1.529, "energy_above_hull_meV_per_atom": 54, "cohesive_energy_eV_per_atom": 2.79, "band_gap_eV": 3.11, "gap_is_direct": false, "least_direct_gap_eV": 3.15, "density_g_per_cm3": 3.8, "volume_Å3_per_atom": 30.55, "magnetic_order": "none", "formation_energy_with_spin_orbit_eV_per_atom": -1.523, "band_gap_with_spin_orbit_eV": 2.86, "least_direct_gap_with_spin_orbit_eV": 2.92, "dimensions_of_bonding": 3, "is_polar": false, "nearest_neighbours_Å": {"Cd–Cl": 2.44, "K–Cl": 3.12, "Cd–I": 3.16}, "neighbours": {"K": "6 Cl at 3.12 Å and 1 I at 3.85 Å [2 more I at 4.50 Å]", "Cd": "2 Cl at 2.44 Å (180° apart) and 4 I at 3.16 Å [CdCl₂I₄ octahedron]", "I": "4 Cd at 3.16 Å and 1 K at 3.85 Å", "Cl": "1 Cd at 2.44 Å and 3 K at 3.12 Å"}, "lowest_mixture_of_other_formulas": [{"formula": "K4CdCl6", "space_group": "R-3c", "share_of_atoms": 0.367, "formation_energy_eV_per_atom": -2.081, "structure_is_from": "the Materials Project"}, {"formula": "KCdCl3", "space_group": "Pnma", "share_of_atoms": 0.333, "formation_energy_eV_per_atom": -1.818, "structure_is_from": "the Materials Project"}, {"formula": "CdI2", "space_group": "P6_3mc", "share_of_atoms": 0.3, "formation_energy_eV_per_atom": -0.71, "structure_is_from": "the Materials Project"}], "energy_above_that_mixture_meV_per_atom": 54}, "structure": {"cell": {"a": 4.448, "b": 15.521, "c": 8.849}, "sites": [["K", "4c", 0, 0.2762, 0.25], ["Cd", "4a", 0, 0, 0], ["I", "4c", 0, 0.5243, 0.25], ["Cl", "8f", 0, 0.1561, 0.5332]], "relaxed_in": "r²SCAN+rVV10", "before_relaxation": {"source": "a calculated one from the Alexandria database", "space_group": "Cmcm", "cell": {"a": 4.601, "b": 16.063, "c": 8.886}, "sites": [["K", "4c", 0, 0.2826, 0.25], ["Cd", "4a", 0, 0, 0], ["I", "4c", 0, 0.5182, 0.25], ["Cl", "8f", 0, 0.1534, 0.5261]]}}, "notes_on_the_results": {"notes": ["Through its 4 I and 2 Cl, Cd shares edges with 4 Cd, and corners with 4 Cd (Cd–I–Cd 166°). That count leaves out K.", "No moments survive from a start with parallel spins.", "The band gap is indirect, from the zone-boundary point k = (0.5, 0.5, 0) to Γ. The least direct gap lies at Γ. Here k is in the reciprocal axes of the conventional cell."], "on_the_method": {"known_error": "On compounds with a large volume per atom in our tests, it missed measured formation enthalpies by 0.06 eV per atom and volumes by 1.7% on average. Its competing phases and elements may have used any of our builds. Put on one zero, their energies agreed within 0.13 meV per atom in nine of ten, but about one magnetic run in fifty ended in another state."}}, "run_times": {"relaxation_and_ground_state": ["The learned potential PET-MAD, first guess at the structure, which DFT may not use (10 atoms): 9 s on 4 vCPUs (AMD EPYC).", "r²SCAN+rVV10 single point, 3 runs (10 atoms): from 14 s (24 k-points) to 22 s (144 k-points) on 4 vCPUs (Intel Xeon), summing to 52 s.", "r²SCAN+rVV10 relaxation (10 atoms, 45 k-points, 6 steps): 14 s on 16 vCPUs (Intel Xeon).", "r²SCAN+rVV10 single point with band energies (10 atoms, 45 k-points, bands at 62 k-points): 15 s on 16 vCPUs (Intel Xeon).", "r²SCAN+rVV10 single point with band energies (10 atoms, 45 k-points, bands at 31 k-points): 23 s on 4 vCPUs (Intel Xeon).", "r²SCAN+rVV10+SOC single point with band energies, 2 runs (10 atoms, 24 k-points): 10 s (bands at 10 k-points) and 14 s (with a search for the band edges over many further k-points) on 16 vCPUs (Intel Xeon).", "Together these used 20 vCPU-minutes."]}}